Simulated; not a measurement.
{"formula": "Na2O", "space_group": "Fm-3m", "property": "Seebeck coefficient against doping and temperature", "of": {"carriers": "holes"}, "method": {"name": "Boltzmann equation at a constant relaxation time, on r²SCAN's bands with spin–orbit coupling", "program": "The DFT code and BoltzTraP2 26.3.1", "known_error": "In our only tests with gaps over 1 eV in r²SCAN, on three oxides and TiCoSb, whose gaps reach 2.2 eV, it fell short of all 14 measured coefficients, typically by a third."}, "notes": ["BoltzTraP2 interpolated the bands from 119 k-points that symmetry leaves distinct, and misses further points near the edges by about 1 meV.", "Each mass is that of one parabolic band with as many holes and the same conductivity or Seebeck coefficient.", "While one sign of carrier conducts, the coefficient depends on how the relaxation time changes with energy, and not on its length. The second set of values has scattering in proportion to the density of states, which in doped crystals missed measurements by more, nearly always falling short, and sometimes had the wrong sign.", "Doping only moves the Fermi level in the static crystal's bands, which is crude at 10²¹ per cm³. Phonon drag and polarons are left out, and whether the crystal can be so doped or so heated isn't calculated.", "The remaining notes are on the crystal's structure and ground state.", "The gap in r²SCAN is typically 20 to 30% too narrow, by our tests."], "caution": "Some of these results are doubtful; see the notes after them.", "structure": {"cell": {"a": 5.498}, "sites": [["Na", "8c", 0.25, 0.25, 0.25], ["O", "4a", 0, 0, 0]], "relaxed_in": "r²SCAN", "starting_structure": "a measured one from the Crystallography Open Database"}, "values": {"net_doping_per_cm3": [1e+18, 1e+19, 1e+20, 1e+21], "seebeck_coefficient_microvolt_per_K": {"300 K": [930, 732, 534, 336], "600 K": [980, 782, 583, 385], "900 K": [1001, 803, 605, 406]}, "seebeck_coefficient_with_scattering_by_density_of_states_microvolt_per_K": {"300 K": [919, 721, 523, 326], "600 K": [996, 798, 600, 402], "900 K": [1038, 841, 643, 445]}, "conductivity_over_relaxation_time_1e18_per_ohm_m_s": {"300 K": [0.0035, 0.035, 0.35, 3.5], "600 K": [0.0032, 0.032, 0.32, 3.2], "900 K": [0.0029, 0.029, 0.29, 2.9]}, "fermi_level_below_the_valence_band_top_eV": {"300 K": [-0.23, -0.17, -0.11, -0.04], "600 K": [-0.49, -0.37, -0.25, -0.13], "900 K": [-0.77, -0.59, -0.41, -0.23]}, "conductivity_mass_in_electron_masses": {"300 K": [8.1, 8.1, 8.1, 8.2], "600 K": [8.9, 8.9, 8.9, 8.9], "900 K": [9.6, 9.6, 9.6, 9.6]}, "seebeck_mass_in_electron_masses": {"300 K": [29, 29, 29, 29], "600 K": [22, 22, 22, 21], "900 K": [17, 17, 17, 17]}, "highest_power_factor_over_relaxation_time_1e10_W_per_m_K2_s": {"300 K": 39, "600 K": 47, "900 K": 48}, "doping_at_that_power_factor_per_cm3": {"300 K": 1e+21, "600 K": 1e+21, "900 K": 1e+21}, "seebeck_coefficient_at_that_power_factor_microvolt_per_K": {"300 K": 336, "600 K": 385, "900 K": 406}, "gap_of_these_bands_eV": 2.62}, "ground_state": {"method": "r²SCAN", "program": "dft", "energy_above_hull_meV_per_atom": 0, "magnetic_order": "none"}, "notes_on_the_results": {"notes": ["The holes are so heavy that they may hop rather than move in bands, which the calculation assumes.", "The bands have a gap of 2.62 eV, against a gap of 2.62 eV without spin–orbit coupling.", "Within 0.3 eV of their top, the valence bands have maxima at Γ (one valley, shared by 2 bands) and at Γ (one valley, 0.03 eV lower).", "The highest power factor is sought among the dopings of 10¹⁷ to 10²¹ per cm³ that give the coefficient the carriers' own sign, and leave the Fermi level within 0.5 eV of the gap. At 300, 600 and 900 K it is still rising at one of those limits."]}, "run_times": {"this_property": ["r²SCAN+SOC single point with band energies, 3 runs (3 atoms, 6×6×6 k-mesh): from 5 s (bands at 8 k-points) to 7 s (bands at 94 k-points) on 4 vCPUs (Intel Xeon), summing to 19 s.", "BoltzTraP2, band interpolation and Boltzmann transport (3 atoms, 4 bands, 119 irreducible k-points): 10 s on 4 vCPUs (Intel Xeon).", "BoltzTraP2, band interpolation and search for valleys (3 atoms, 4 bands, 119 irreducible k-points): 5 s on 4 vCPUs (Intel Xeon).", "Together these used 2.3 vCPU-minutes."]}}